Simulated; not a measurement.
{"formula": "In2SnSe5", "space_group": "P1", "property": "band gap", "method": {"name": "HSE06, without phonons or spin–orbit coupling, but for the values that name the coupling", "program": "dft", "known_error": "In our tests on 150 semiconductors to which it gave 1 to 4 eV, HSE06 missed the measured gap by 0.3 eV on average, and was up to about 1 eV too narrow in ionic ones."}, "notes": ["The change that spin–orbit coupling makes to the gap is from HSE06 made self-consistent with it.", "In our tests on 16 gaps under 4 eV, HSE06 with the coupling was 0.2 eV narrower than measured on average, and it can be 1 eV narrower in an ionic crystal."], "values": {"band_gap_eV": 1.74, "gap_type": "direct", "valence_top_at": "Γ", "conduction_bottom_at": "Γ", "least_direct_gap_eV": 1.74, "band_gap_with_spin_orbit_eV": 1.67, "least_direct_gap_with_spin_orbit_eV": 1.67}, "structure": {"cell": {"a": 6.569, "b": 6.496, "c": 6.997, "alpha": 70.4, "beta": 70.43, "gamma": 69.76}, "sites": [["In", "1a", 0, 0, 0], ["In", "1a", 0.4419, 0.3858, 0.8248], ["Sn", "1a", 1.0078, 0.5874, 0.5747], ["Se", "1a", 0.0105, 0.6144, 0.9385], ["Se", "1a", 0.2162, 0.8541, 0.2907], ["Se", "1a", 0.2765, 0.1749, 0.6564], ["Se", "1a", 0.6005, 0.213, 0.1382], ["Se", "1a", 0.6604, 0.6114, 0.4888]], "relaxed_in": "r²SCAN+rVV10", "starting_structure": "a calculated one from the Alexandria database"}, "ground_state": {"method": "r²SCAN+rVV10", "program": "dft", "energy_above_hull_meV_per_atom": 112, "band_gap_eV": 1.25, "band_gap_with_spin_orbit_eV": 1.2, "magnetic_order": "none"}, "run_times": {"this_property": ["HSE06 single point with band energies (8 atoms, 64 k-points, bands at 1 k-point): 22 s on 16 vCPUs (AMD EPYC).", "HSE06 single point (8 atoms, 3×3×3 k-mesh): 11 s on 16 vCPUs (AMD EPYC).", "HSE06+SOC single point (8 atoms, 3×3×3 k-mesh): 88 s on 16 vCPUs (AMD EPYC).", "Together these used 32 vCPU-minutes."]}}